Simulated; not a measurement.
{"formula": "CsPdCl3", "space_group": "Pm-3m", "property": "magnetic ground state among collinear orders", "method": {"name": "r²SCAN+rVV10", "program": "dft", "known_error": "On insulators without a U in our tests, it told rightly whether a magnet has a net moment or is an antiferromagnet in 124 of 135, missed measured ordered moments by 0.4 μB on average, and gave an order to 9 of 22 that really have none. Its competing phases and elements may have used any of our builds. Put on one zero, their energies agreed within 0.13 meV per atom in nine of ten, but about one magnetic run in fifty ended in another state."}, "notes": ["The moments are spins alone, and a site's is that within a sphere whose radius is about 0.4 of its atom's shortest bond.", "Without a U, the gap in r²SCAN+rVV10 of a compound with moments on an open d shell can be several times too narrow."], "caution": "Some of these results are doubtful; see the notes after them.", "values": {"magnetic_order": "antiferromagnetic", "kind_of_order_is_decided_in_this_method": true, "net_moment_μB_per_formula_unit": 0.0, "site_moments_μB": {"Pd": [0.76, -0.76]}, "list_of_orders": [{"order": "the ground state's order (spins opposed in all of the Pd–Pd pairs at 4.97 Å)", "energy_meV_per_magnetic_atom": -39}, {"order": "no moments", "energy_meV_per_magnetic_atom": 0}]}, "structure": {"cell": {"a": 4.995}, "sites": [["Cs", "1a", 0, 0, 0], ["Pd", "1b", 0.5, 0.5, 0.5], ["Cl", "3c", 0, 0.5, 0.5]], "relaxed_in": "r²SCAN+rVV10", "starting_structure": "a calculated one from the Open Quantum Materials Database"}, "ground_state": {"method": "r²SCAN+rVV10", "program": "dft", "energy_above_hull_meV_per_atom": 0}, "notes_on_the_results": {"notes": ["By their coarse meshes of k-points, the list's energies can be several meV off.", "Learned potentials relaxed some other structures of this formula and put them higher, and DFT didn't calculate them, so one may still be lower.", "Spins are opposed in all of the Pd–Pd pairs at 5.00 Å and in none at 7.06 Å. The spins form alternating (111) layers, 2.9 Å apart. The pairs that Cl bridges at over 140° are Pd–Cl–Pd at 5.00 Å (180°), all opposed.", "This is the lowest state found from seven collinear starts. The list's distances and energies, per Pd, are from rougher runs with fewer k-points, on the structure relaxed from parallel spins. With the two compared states relaxed and with the full k-points, this state lies 52 meV per Pd below the state without moments. In the list, the state at 0 is a metal."]}}